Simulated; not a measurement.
{"title": "Diffusion of Pd through HfC, by C vacancies", "series": ["Guests in HfC, on the C site", "Pd in conducting carbides, on a non-metal's site"], "method": "Plane-wave PAW DFT in our DFT code, in a neutral periodic cell of the ideal crystal, of fixed size, at 0 K, with no zero-point energy or spin–orbit coupling. The learned potential PET-OMat-S 1.0 proposed starting structures, and gives none of the values. r²SCAN relaxed them with quicker settings: a 2×2×2 k-mesh, a smearing of 0.2 eV, coarser grids, larger cores for a host's late metals, and plane waves that fade out around 390 eV. r²SCAN's energies are single points at those structures, on a 5×5×5 mesh (interpolated from a coarser one) with that cutoff at 390 eV and a search for lower electronic and magnetic states, and are extrapolated from a smearing of 0.1 eV to none. PBEsol, RPBE and optB86b-vdW gave single points on the coarse mesh, with spin only where r²SCAN has moments and with those structures stretched to each one's own lattice, and take r²SCAN's correction for the mesh.", "search": "The potential found 9 forms and tried 47 paths between them. r²SCAN then made 11 relaxations, screened the saddles that could matter by single points, and made 3 climbing-image elastic bands, from bent starts. No saddle's vibrations were calculated. The search allows one vacancy, within 6.0 Å of the guest, and at most one host atom on a wrong site, so it leaves out clusters of vacancies. This is diffusion through the perfect lattice, while in a real film grain boundaries are often much faster.", "definitions": "The migration barrier is the highest saddle of the lowest path found on which the guest can travel without end, over the defect's lowest form. The pair has to travel as a whole, so the vacancy must also get round the guest, or leave it and come back. A binding energy is positive where the two attract. The activation energies are the highest saddle over the lone guest on its site, with and without the cost of making the vacancy, and hold at low temperature while few guests are paired. But where a vacancy costs less than the binding energy, most guests on these sites are paired in equilibrium, so the one with equilibrium vacancies counts from the pair, and equals the migration barrier. Clusters aren't allowed for. A guest that prefers another sort of site has to pay that difference too. A removed host atom goes to a reservoir at either of two limits. Each is where the host meets that pure element (hexagonal close-packed Hf; diamond) or, if that comes first, where the other element's vacancies cost nothing. Each method has its own limits, which are named as in r²SCAN. These are outer bounds, which ignore antisites, the host's other compounds and any that the guest would form. A relaxation volume is by how much the defect would swell a free crystal, and directions are on the conventional cell's three axes.", "known_errors": "Against measurements, the main method's activation energies with equilibrium vacancies, taken at a pure element's chemical potential or midway between the two and not at these records' narrower limits, were 51% off on average (2.25 eV, and at worst 101% too high, for Mo in MoSi₂) for 10 cases in TiC, ZrC, NbC, NiAl, MoSi₂, TiSi₂, CoSi₂ and TiN, and 9 were too high. That misses our mark for the values. The other functionals erred alike. The cell's size and the search's limits explain a part. The rest, which wasn't tested, is probably that real samples are off stoichiometry, and diffuse by clusters of defects or along boundaries. So diffusion in a real film may be many decades faster. The barrier wasn't checked apart from the other terms. In tests, a final mesh 1.6 times as dense moved 9 barriers by 0.01 eV on average (0.4% of their size, and 0.03 eV at most), and 21 vacancies' formation energies by 0.03 eV on average (1.4% of their size, and 0.13 eV at most). Cells of twice the size moved 14 barriers by 0.09 eV on average (3.0% of their size, and 0.39 eV at most), and 12 vacancies' formation energies by 0.07 eV on average (2.3% of their size, and 0.29 eV at most). VASP in our DFT code's place moved 7 barriers by 0.01 eV on average (0.3% of their size, and 0.02 eV at most), and 4 vacancies' formation energies by 0.01 eV on average (0.3% of their size, and 0.02 eV at most). The search can miss a lower path or form. Of 53 routes that a test searched again, twice as hard and with other potentials, 4 ended with a saddle or a resting form over 0.1 eV lower, and 2 with one that much higher, by up to 23% of the barrier. Binding energies are less sure in proportion. The denser mesh moved 7 of them by 0.03 eV on average (9% of their size, and 0.06 eV at most), and the larger cells moved 10 by 0.04 eV (10%, and 0.14 eV at most).", "host": {"name": "HfC", "structure": "rock salt", "space_group": "Fm-3m (225)", "r²SCAN lattice constants, Å": [4.641, 4.641, 4.641], "r²SCAN bulk modulus, GPa": 245, "supercell": "128 sites, at least 13.13 Å from their images", "formation energy, eV per atom": {"r²SCAN": -1.14, "PBEsol": -1.0, "RPBE": -0.97, "optB86b-vdW": -1.05}, "r²SCAN mean Bader charges, e": {"Hf": 2.07, "C": -2.07}, "r²SCAN chemical potentials, in eV from the pure elements'": {"Hf-rich (where C vacancies cost nothing)": {"Hf": -0.84, "C": -1.44}, "C-rich": {"Hf": -2.28, "C": 0.0}}}, "values": {"migration barrier, eV": {"r²SCAN": 3.72, "PBEsol": 3.49, "RPBE": 3.38, "optB86b-vdW": 3.61}, "vacancy's formation energy, eV": {"against pure C": {"r²SCAN": 1.44, "PBEsol": 1.22, "RPBE": 1.12, "optB86b-vdW": 1.42}, "Hf-rich (where C vacancies cost nothing)": {"r²SCAN": 0.0, "PBEsol": 0.0, "RPBE": 0.0, "optB86b-vdW": 0.0}, "C-rich": {"r²SCAN": 1.44, "PBEsol": 1.22, "RPBE": 1.12, "optB86b-vdW": 1.42}}, "activation energy with equilibrium vacancies, eV": {"Hf-rich (where C vacancies cost nothing)": {"r²SCAN": 3.72, "PBEsol": 3.49, "RPBE": 3.38, "optB86b-vdW": 3.61}, "C-rich": {"r²SCAN": 5.03, "PBEsol": 4.52, "RPBE": 4.34, "optB86b-vdW": 4.86}}, "binding energy of the lowest pair, eV": {"r²SCAN": 0.14, "PBEsol": 0.19, "RPBE": 0.16, "optB86b-vdW": 0.17}, "activation energy at a fixed concentration of vacancies, eV": {"r²SCAN": 3.59, "PBEsol": 3.3, "RPBE": 3.22, "optB86b-vdW": 3.44}, "r²SCAN binding energy of a pair 5.68 Å apart, eV": 0.13, "the path's highest hop that moves the guest": {"in which": "the guest moves 3.04 Å", "its top over the lowest pair, eV": {"r²SCAN": 1.76, "PBEsol": 1.82, "RPBE": 1.7, "optB86b-vdW": 1.9}}, "directions": "That barrier is for travel in all three dimensions.", "agreement": "r²SCAN, PBEsol, RPBE and optB86b-vdW put the migration barrier from 3.38 to 3.72 eV, a spread of 9% of r²SCAN's value."}, "rates": {"about": "Each is log₁₀ of a rate in s⁻¹, as ν exp(−E/kT) with that functional's energy. ν is 18 THz, the frequency in a sine-shaped well of the limiting hop's r²SCAN height, length and mass. That leaves out the entropy and the number of equivalent hops, which can add two or more decades, and an error of 0.1 eV is 0.75 decades at 400 °C.", "one pair's passages over the highest saddle": {"100 °C": {"r²SCAN": -37.0, "PBEsol": -33.9, "RPBE": -32.4, "optB86b-vdW": -35.5}, "400 °C": {"r²SCAN": -14.6, "PBEsol": -12.9, "RPBE": -12.1, "optB86b-vdW": -13.8}, "800 °C": {"r²SCAN": -4.2, "PBEsol": -3.1, "RPBE": -2.6, "optB86b-vdW": -3.7}}}, "the lowest form, in r²SCAN": {"form": "The guest is on a site of C, 0.12 Å from its centre. Empty site: C (3.2 Å from the guest).", "guest's nearest atoms' distances, Å": {"Hf": [2.48, 2.48, 2.53, 2.53, 2.58, 2.58], "C": [3.22, 3.22, 3.22, 3.22]}, "guest's moment, μB": 0.0, "relaxation volume, Å³": 15.4, "atoms around the guest (x y z from it, Å)": "Hf 0.00 -0.20 2.47; Hf 0.00 2.47 -0.20; Hf -2.52 -0.09 -0.09; Hf 2.53 -0.09 -0.09; Hf 0.00 -2.58 -0.09; Hf 0.00 -0.09 -2.58; C 2.31 -0.08 2.24; C 2.31 2.24 -0.08; C -2.31 -0.07 2.25; C -2.31 2.25 -0.07; C 0.00 -2.40 2.26; C 0.00 2.27 -2.40; C -2.32 -2.40 -0.08; C -2.32 -0.08 -2.41; C 2.33 -2.41 -0.08; C 2.33 -0.08 -2.41; C 0.00 -2.41 -2.41"}, "the highest saddle, in r²SCAN": {"on a hop in which": "an atom of C moves 2.12 Å", "that atom's nearest atoms' distances, Å": {"C": [2.05], "Hf": [2.11, 2.14, 2.24], "Pd": [2.18]}, "guest's nearest atoms' distances, Å": {"C": [2.18], "Hf": [2.49, 2.51, 2.53, 2.54, 2.58, 2.58]}, "guest's Bader charge, e": -1.1, "guest's Bader volume, Å³": 17.9, "guest's moment, μB": 0.0, "relaxation volume, Å³": 20.9, "atoms around the guest (x y z from it, Å)": "C 1.35 -1.52 0.80; Hf 2.48 0.21 -0.07; Hf -0.16 0.12 2.50; Hf -0.10 0.11 -2.53; Hf -0.31 -2.52 -0.12; Hf -0.09 2.58 -0.02; Hf -2.58 0.11 -0.03; C 0.01 -2.17 2.21; C 2.25 0.09 -2.30; C -0.08 -2.23 -2.34; C 2.25 2.41 0.00; C -2.38 0.10 2.32; C -2.47 -2.24 -0.03; C -0.07 2.41 2.30; C -2.42 0.10 -2.36; C -0.08 2.43 -2.35; C -2.43 2.45 -0.02"}, "path": {"about": "Energies here are r²SCAN's with the quicker settings, over form A, which is the lowest with the final ones. These hops can be repeated without end, and each round advances the guest by 1.64 Å along [1 1 0] on average.", "forms": {"A": {"energy, eV": 0.0, "form": "The guest is on a site of C, 0.12 Å from its centre. Empty site: C (3.2 Å from the guest)."}, "B": {"energy, eV": 3.05, "form": "The guest is on a site of C, 0.03 Å from its centre. Empty or shared sites: C (3.3 Å from the guest), C (3.3 Å from the guest). An atom of C (2.1 Å from the guest) lies off the sites, 1.49 Å from an atom of C."}}, "hops": [{"from": "A", "to": "B", "in which": "an atom of C moves 2.12 Å", "top, eV": 3.66}, {"from": "B", "to": "A", "in which": "an atom of C moves 2.12 Å", "top, eV": 3.66}, {"from": "A", "to": "A", "in which": "the guest moves 3.04 Å", "top, eV": 1.69}]}, "run_times": ["r²SCAN relaxation of the perfect supercell, in our DFT code (128 atoms): 133 s on 16 vCPUs (AMD EPYC).", "r²SCAN single points at the full cutoff, on the fine mesh with a search for lower electronic states, and on the coarse mesh, in our DFT code, 2 runs (127 to 128 atoms): 614 to 695 s each on 32 vCPUs (AMD EPYC).", "single points in PBEsol, RPBE, optB86b-vdW, in our DFT code, 2 runs (127 to 128 atoms): 283 to 339 s each on 8 vCPUs (AMD EPYC).", "relaxations of a reference crystal or molecule in each functional, in our DFT code, 8 runs (1 to 8 atoms): 4 to 20 s each on 8 vCPUs (AMD EPYC, Intel Xeon).", "a search for forms and paths with the learned potential PET-OMat-S 1.0, which only proposes structures (127 atoms): 985 s on 8 vCPUs (AMD EPYC).", "a stretch of the search for the lowest path, which is many r²SCAN relaxations and elastic bands, in our DFT code (127 atoms): 116 s on one H100.", "r²SCAN single points at the full cutoff, on the fine mesh with a search for lower electronic states, and on the coarse mesh, in our DFT code, 5 runs (127 to 128 atoms): 38 to 41 s each on one H100.", "single points in PBEsol, RPBE, optB86b-vdW, in our DFT code, 2 runs (127 to 128 atoms): 16 to 30 s each on one H100.", "a search for single sites' forms with the learned potential PET-OMat-S 1.0, which only proposes structures, 2 runs (127 to 128 atoms): 61 to 535 s each on 4 vCPUs (AMD EPYC, Intel Xeon).", "r²SCAN relaxations of one site, in our DFT code, 2 runs (127 to 128 atoms): 105 to 212 s each on 8 vCPUs (AMD EPYC, AMD EPYC 9755)."]}